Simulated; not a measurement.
{"material": "amorphous Mo₄₇N₃₃W₂₀", "nominal_atomic_percent": {"Mo": 47.0, "N": 33.0, "W": 20.0}, "how_its_cells_were_made": "The learned potential PET-MAD-S 1.6 cooled 6 melts of about 100 atoms (starting temperature 3600 to 4000 K) at 79 to 250 K/ps, with its pressure corrected to DFT's, to 45% of their starting temperature, and then to 300 K in a few ps. VASP, in r²SCAN at one k-point, without spin, then relaxed each glass's atoms and volume at 0 K. Springs keep nitrogen atoms from pairing while a cell is hot, so a real melt might lose that nitrogen as gas. So fast a quench leaves more disorder than a real glass has, and the composition may really crystallise or unmix.", "cell": "Number 3 of 6. One cell's values scatter about the glass's.", "atoms_in_the_cell": {"Mo": 46, "N": 32, "W": 20}, "structure": {"method": "A learned potential's quench, relaxed in r²SCAN by VASP.", "cubic_cell_side_angstrom": 10.819, "positions_angstrom": {"Mo": [[2.57, 9.07, 10.08], [5.37, 8.35, 3.49], [8.79, 9.06, 5.26], [1.66, 0.18, 1.97], [10.8, 4.39, 6.95], [9.9, 7.98, 9.57], [6.6, 1.81, 0.01], [6.75, 7.12, 5.77], [0.24, 7.78, 3.72], [0.74, 6.11, 1.33], [8.37, 1.05, 9.18], [5.58, 5.47, 3.32], [4.96, 8.15, 8.62], [9.57, 1.57, 6.42], [3.07, 6.37, 3.31], [7.93, 0.64, 4.08], [1.7, 6.6, 5.92], [9.62, 5.42, 9.08], [10.52, 10.38, 3.83], [3.52, 4.08, 4.81], [0.17, 9.0, 1.2], [4.0, 0.29, 0.67], [3.82, 3.3, 10.68], [9.24, 3.23, 4.57], [8.47, 8.84, 2.53], [1.28, 2.65, 5.17], [0.13, 2.44, 8.54], [4.19, 7.02, 5.73], [2.52, 9.01, 4.64], [5.51, 8.6, 0.59], [4.23, 5.5, 8.8], [7.28, 9.47, 7.96], [0.31, 2.38, 2.83], [2.17, 4.07, 1.95], [1.38, 4.48, 9.83], [0.57, 5.08, 4.12], [5.13, 0.05, 8.55], [9.44, 3.39, 0.02], [6.73, 4.72, 10.56], [3.0, 9.16, 7.32], [1.5, 0.47, 6.3], [7.28, 6.54, 8.5], [0.36, 8.83, 6.69], [4.86, 2.57, 2.3], [3.37, 6.52, 0.31], [8.64, 6.15, 1.01]], "N": [[9.59, 5.12, 5.24], [4.57, 7.29, 1.86], [7.43, 7.97, 3.99], [6.28, 4.67, 8.42], [7.89, 3.04, 6.24], [0.35, 3.83, 0.94], [3.36, 7.07, 7.61], [1.72, 7.8, 0.66], [1.84, 4.49, 5.95], [6.83, 5.21, 4.87], [1.4, 0.99, 3.87], [7.33, 10.33, 5.95], [4.66, 1.53, 9.97], [0.94, 0.6, 8.18], [0.93, 8.8, 8.7], [4.39, 2.2, 4.29], [10.16, 6.09, 2.71], [4.77, 5.11, 10.75], [4.52, 9.61, 10.05], [0.33, 6.24, 10.15], [9.06, 2.14, 2.89], [10.33, 10.59, 5.99], [3.96, 4.45, 2.81], [10.14, 1.5, 10.32], [6.79, 8.18, 9.77], [9.16, 9.8, 8.94], [9.13, 8.09, 0.68], [5.8, 10.34, 3.94], [7.07, 5.41, 1.95], [3.38, 10.67, 5.67], [8.11, 7.87, 7.04], [6.63, 1.86, 3.02]], "W": [[1.3, 2.0, 0.27], [3.98, 0.24, 3.54], [7.99, 9.63, 10.72], [5.27, 9.79, 5.94], [7.59, 3.41, 2.1], [5.37, 2.8, 8.55], [4.24, 1.75, 6.27], [6.4, 10.72, 2.01], [6.92, 1.27, 6.72], [9.64, 6.74, 6.48], [2.74, 3.63, 7.62], [8.41, 6.08, 3.79], [2.71, 1.25, 8.9], [5.52, 4.8, 6.48], [1.56, 6.81, 8.52], [2.86, 8.66, 2.09], [6.46, 3.08, 4.68], [0.2, 10.49, 9.82], [8.05, 3.47, 8.22], [9.3, 0.82, 1.32]]}}, "density": {"method": "The volume that VASP's r²SCAN gave after the learned potential's quench.", "known_error": "Against 31 measured amorphous metals it was 3% high on average, and its root-mean-square error in a change was 9%.", "g_per_cm3": 11.2}, "resistivity": {"method": "Calculated by the Kubo–Greenwood formula, in r²SCAN without spin, by our plane-wave PAW DFT code, at 500 eV on a shifted 3×3×3 mesh. The formula's delta function is broadened to a half-width of 0.1 eV at 1/e of its height. The conductivity is averaged over the axes. The structure is VASP's relaxed one, with no thermal motion, so the temperature enters only by the Fermi function. Spin–orbit coupling, localisation beyond the cell, and a real sample's impurities, voids and surfaces are left out.", "known_error": "It narrowly missed our bar on 93 measured amorphous metals with under 40% of Mn, Fe and Co. It was about 10% low on average, and the root-mean-square error of the logarithm was 26% (32% among films), against 53% for one constant. By a split made afterwards, the 71 that are based on transition metals give 21% against 28%, with 83% of clearly different pairs in the right order, where our bar is 85%. All ten that measure over 300 µΩ cm came out at 0.4 to 0.7 of that. Only one of the 93 held nitrogen, and none was a boride or phosphide of an early transition metal.", "cautions": ["Some of these results are doubtful; see the notes after them."], "at_300_k_microohm_cm": 176.0, "at_other_broadenings_microohm_cm": {"0.05 eV": 195.0, "0.2 eV": 172.0, "0.4 eV": 164.0}, "notes_on_the_results": {"cautions": ["In this cell, the program found no broadening at which the conductivity is level at 300 K.", "Among the checked alloys that were calculated at 100 to 200 µΩ cm, one constant did as well as this method (22%), so a small difference from another such alloy may not be real."]}}, "density_of_states": {"method": "Our sums over the same levels, in r²SCAN without spin, by our plane-wave PAW DFT code, each broadened by exp(−x²/s²) with s = 0.15 eV, and counting both spins.", "known_error": "It wasn't checked against measurements. A measured Sommerfeld coefficient is larger than the bare one, by the electrons' coupling to vibrations and spins.", "at_the_fermi_level_per_ev_and_atom": 0.51}, "run_times": ["r²SCAN ground state and Kubo–Greenwood sums in our DFT code (98 atoms): 150 s on 16 vCPUs (AMD EPYC)."]}